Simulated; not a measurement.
{"formula": "Pb6MoO6(BO3)2", "space_group": "Cmcm", "property": "lattice thermal conductivity", "of": {"temperature_K": 300}, "method": {"name": "the phonons' Boltzmann equation with three-phonon, four-phonon and isotope scattering, and wave-like tunnelling between branches, on forces from r²SCAN+rVV10", "program": "The DFT code, phono3py 4.13 and FourPhonon 1.3, with our own scripts for the force constants", "known_error": "In our tests near 300 K, some in PBEsol, crystals that were too anharmonic for this method or had imaginary modes came out at 0.3 to 4 times the measured value."}, "notes": ["The crystal is taken as perfectly ordered, and any mixing of its elements on one kind of site, as in a solid solution, would usually lower the conductivity, and greatly if their masses differ widely.", "An element's sites are numbered in the order in which the structure lists them.", "Wavevectors q are in the reciprocal axes of the conventional cell.", "The vibrations are calculated without spin–orbit coupling, which can shift them with such heavy atoms.", "The remaining notes are on the crystal's structure and ground state.", "The gap in r²SCAN+rVV10 is typically 20 to 30% too narrow, by our tests."], "caution": "Some of these results are doubtful; see the notes after them.", "values": {"conductivity_W_per_m_K": null}, "structure": {"cell": {"a": 18.364, "b": 6.279, "c": 11.717}, "sites": [["Pb", "8g", 0.2074, 0.2017, 0.25], ["Pb", "16h", 0.1042, 0.2621, 0.5918], ["Mo", "4c", 0, 0.2295, 0.25], ["B", "8e", 0.2466, 0, 0], ["O", "8e", 0.1709, 0, 0], ["O", "8f", 0, 0.0684, 0.1264], ["O", "8g", 0.0774, 0.4008, 0.25], ["O", "8g", 0.1465, 0.8728, 0.25], ["O", "16h", 0.2164, 0.4428, 0.5971]], "relaxed_in": "r²SCAN+rVV10", "starting_structure": "a calculated one from the Materials Project"}, "ground_state": {"method": "r²SCAN+rVV10", "program": "dft", "energy_above_hull_meV_per_atom": 0, "magnetic_order": "none"}, "notes_on_the_results": {"notes": ["The conductivity isn't settled, since the calculation gives its phonons a mean width of 14.3% of their frequencies, which is too wide for the method, whose limit is 8%. That width may be the method's error, since the crystal has stiff bonds, with phonons up to 1305 cm⁻¹, and where such bonds swing, as in a molecular ion, this method can overstate four-phonon scattering. Without four-phonon scattering, whose calculated rates are unsure once they are so high, the mean width would be 5.4%. The fitted force constants give no imaginary phonon.", "The solution itself came to 0.62 W/(m K), as a mean over directions. That and the figures below may be far off, and count as no values. In our tests, crystals that were too anharmonic mostly came out at 0.4 to 0.9 times their measured conductivities, but CuI at 4 times. The force constants were fitted to the forces in 36 randomly displaced supercells, with Born charges found by perturbation theory with r²SCAN.", "By direction, the solution came to 0.60 W/(m K) along a, 0.64 along b and 0.61 along c.", "The heat capacity is 1.97 MJ/(m³ K). In displacements as large as classical thermal motion's, the cubic forces are 15% of the harmonic ones. The strongest bonds set that figure, which says little of a loosely held atom. Over all the modes, most of which carry little heat, the phonons' widths are on average 14.3% of their frequencies, and would be 5.4% without four-phonon scattering. Four-phonon collisions make 35% of the scattering of those that carry the heat.", "Half of the heat is carried by phonons below 32 cm⁻¹, and nine tenths below 375, in a spectrum that reaches 1305 and whose widest gap runs from 928 to 1182. Half is carried by free paths of over 1.8 nm, in modes that hold 1.5% of the heat capacity. Half is carried by phonons that are faster than 1.4 km/s, and half by those that live longer than 1.6 ps. These medians follow whichever modes still carry the heat, so more scattering can raise them.", "By frequency, in steps of 50 cm⁻¹ from zero, the shares of the heat are 61, 8, 4, 4, 3, 4, 3, 3, 3 and 1%, with 5% above 500. By branch, counted from the lowest at each wavevector, the first 6 carry 16, 21, 13, 5, 1 and 1%, and the other 120 together 43%.", "These are the 8 modes with the largest shares of the heat on this mesh of 126 wavevectors, each with its number of equivalent wavevectors, its frequency, speed and lifetime, and their joint share: branch 3 at q = (1/3, 0, 0), ×2, 20 cm⁻¹, 3.1 km/s, 12 ps, 6.0%; branch 2 at q = (1/3, 1/7, 1/3), ×8, 21 cm⁻¹, 1.9 km/s, 5.0 ps, 4.2%; branch 2 at q = (1/3, 1/7, 0), ×4, 17 cm⁻¹, 1.8 km/s, 9.5 ps, 3.6%; branch 1 at q = (1/3, 0, 1/3), ×4, 18 cm⁻¹, 1.9 km/s, 5.8 ps, 3.1%; branch 3 at q = (0, 1/7, 0), ×2, 23 cm⁻¹, 2.9 km/s, 4.3 ps, 2.6%; branch 2 at q = (0, 1/7, 0), ×2, 15 cm⁻¹, 1.9 km/s, 9.3 ps, 2.3%; branch 2 at q = (0, 1/7, 1/3), ×4, 20 cm⁻¹, 1.5 km/s, 7.2 ps, 2.2%; branch 1 at q = (1/3, 1/7, 0), ×4, 16 cm⁻¹, 1.7 km/s, 6.1 ps, 2.0%. The modes nearest Γ also stand for the longer waves that the mesh misses, so their shares, and those of the lowest frequencies, depend on the mesh. The four-phonon rates are sampled at random, so the lifetime and share of a mode that is scattered mostly that way can be far off.", "It would be 31% higher without four-phonon scattering, 2% higher with one isotope of each element, and the same by relaxation times. Tunnelling between modes gives 60% of it, or 0.37 W/(m K), which is left out of the shares of the heat above. Our own correction for the longest sound waves, which phono3py's mesh samples poorly, gives 5% of the conductivity. In grains of 100 nm, whose walls scatter every phonon, it is 0.60 W/(m K), or 97% as much. That includes 0.37 W/(m K) of tunnelling, which was calculated again with the walls' scattering added to the modes' widths. Of the heat in those grains, tunnelling aside, half is carried below 35 cm⁻¹ and nine tenths below 411, and the lowest three branches carry 47%. With tunnelling, the conductivity within such a grain is 0.58 W/(m K) along a, 0.62 along b and 0.61 along c. Tunnelling isn't calculated again for the mean values without four-phonon scattering and with one isotope of each element, but is held at 0.37 W/(m K).", "By the fitted force constants, the lowest optical mode at Γ is 33 cm⁻¹, moving the atoms mostly along a, with 84% of its kinetic energy on Pb (46% on Pb2 and 38% on Pb1) and 10% on O; and the lowest mode of the waves that double the cell, at the zone-boundary point q = (1, 0, 0), is 14 cm⁻¹, moving the atoms mostly along c, with 89% of its kinetic energy on Pb (54% on Pb2 and 35% on Pb1). Under 40 cm⁻¹ the fit can be off by tens of cm⁻¹, and can hide a weak instability. A mode can be low because its atoms are heavy, so these shares needn't show which atom is held most loosely.", "At 300 K its phonons are strongly damped. Heat then also shifts their frequencies, which is left out, and can change the value by a third or more. The widths and the four-phonon share may be too high, and the conductivity too low, since the crystal has stiff bonds, with phonons up to 1305 cm⁻¹, and where such bonds swing, as in a molecular ion, this method can overstate four-phonon scattering.", "In its harmonic spectrum, by frozen waves, a mode at Γ or on the zone's boundary is too soft, beside the calculation's noise, to be sure of its frequency or that it's real."]}, "run_times": {"this_property": ["Drawing of randomly displaced supercells: 3 s on 4 vCPUs (Intel Xeon).", "r²SCAN+rVV10 single point, 40 runs: from 8 s (126 atoms, 1 k-point) to 2.2 min (210 atoms, 4 k-points) on 16 vCPUs, summing to 17 min.", "r²SCAN DFPT permittivity and Born charges with their ground state (42 atoms, 24 k-points, further k-points of its own for the field's response): 38 s on 16 vCPUs (AMD EPYC).", "phono3py and FourPhonon, phonon Boltzmann transport with three-phonon scattering and randomly sampled four-phonon processes, after a fit of force constants to given forces (42 atoms, 126 three-phonon q-points): 7.4 min on 16 vCPUs (Intel Xeon).", "Together these used 6.8 vCPU-hours."]}}